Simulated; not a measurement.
{"material": "amorphous SiO₂/largely crystalline HfO₂ with an oxide layer of 50% Gd and 50% Sm, at 3.6×10¹⁴ cations/cm²", "family": "thinner and thicker dipole layers between amorphous silica and largely crystalline hafnia", "design": {"dopant": "Sm", "codopant": "Gd", "share": 50, "cations": 4}, "added_cations_1e14_per_cm2": {"Gd": 1.81, "Sm": 1.81}, "method": "Learned potentials made this structure. NEP89 quenched the two films, and PET-MAD relaxed them, and then, with every mass set to 25 u, melted the middle of the stack at 5000 K, held it at 3200 K for 4.5 ps, cooled it to 1400 K in 9 ps and then to 100 K, and relaxed it. r²SCAN in VASP at 420 eV (PAW, Γ point, dipole correction) then relaxed it for up to 12 steps, towards 0.12 eV/Å. Atoms tagged 0 stayed where the potentials put them, and those tagged 2 moved as one body. A threshold shift is the vacuum step of a blank, which is the same stack with a layer of HfO₂, less this stack's. The learned potential is poor for open 4f shells, so it melted Y in place of Gd, and only the DFT relaxation tells the two apart. There Gd is trivalent, with its 4f electrons held in the core, so their levels are left out of the gap. The learned potential is poor for open 4f shells, so it melted Y in place of Sm, and only the DFT relaxation tells the two apart. There Sm is trivalent, with its 4f electrons held in the core, so their levels are left out of the gap. Our DFT code has no PAW file of Eu, Gd or Yb with 4f in the core, so VASP calculated these cells. The undoped ones are our DFT code's. The blank's layer has as many cations as this one. What HSE06 adds to the blank is taken from a blank with eight. No cell was tested for whether bonds still join the silica to the hafnia.", "check_against_measurements": "At this dose the method failed its check. With La, Al and Y, mean shifts from the blank were 0.165 V off, where predicting no shift gives 0.166, though the three came out in the measured order. From the stack with no layer, which wasn't the check's zero, they were 0.05 V off. The measured values were interpolated or scaled from other doses, and the other elements and quantities are unchecked at this one. Measured with Gd alone, in other stacks: about −0.35 V from a cap of unknown dose, though +0.11 V without the gate's silicon overlayer (Caraveo-Frescas et al., Applied Physics Letters, 2012). No measured shift was compared for Sm.", "limits": "There is no silicon channel, gate metal or fixed charge, and the layer was put at the interface by hand. The potentials have no explicit long-range electrostatics. PET-MAD's energies favour large dipoles more than r²SCAN's do, so it probably exaggerates differences between layers. The slab's free faces can set its gap. The melt's height is fixed by an assumed volume for each oxide, which the added thickness mostly repeats.", "note": "This is one small glass. Its step scatters from glass to glass by 0.6 to 1.2 V, depending on the layer, so only the mean of many is a prediction. A state's shares are of its weight inside VASP's PAW spheres, and another division would give other shares.", "caution": "Some of these results are doubtful; see the notes after them.", "zero_of_the_shifts": "The blank only adds HfO₂ to HfO₂, which should shift nothing, yet its vacuum step lies 0.21 ± 0.05 V from that of the stack with no layer, for an unknown cause. So the zero of these shifts is unsure by about that much, and those from the blank were mostly more negative than the measured ones.", "threshold_shift_of_all_cells_V": {"mean": -0.301, "standard_error": 0.076, "cells": 128, "mean_from_the_stack_with_no_layer": -0.088}, "r2SCAN": {"vacuum_step_hafnia_less_silica_eV": -0.068, "slab_gap_eV": 4.162, "highest_filled_state_shares": {"O": 0.95, "Si": 0.0, "Hf": 0.05, "Sm": 0.0, "Gd": 0.0}, "lowest_empty_state_shares": {"O": 0.17, "Si": 0.02, "Hf": 0.68, "Sm": 0.03, "Gd": 0.09}, "threshold_shift_V": -0.919, "largest_force_left_eV_per_angstrom": 0.115, "dopants": {"Gd": {"effective_coordination_number": 4.15, "oxygen_bond_angstrom": 2.225, "share_of_its_oxygens_on_Si": 0.56, "share_of_its_oxygens_on_Hf": 0.67}, "Sm": {"effective_coordination_number": 4.88, "oxygen_bond_angstrom": 2.371, "share_of_its_oxygens_on_Si": 0.4, "share_of_its_oxygens_on_Hf": 0.8}}, "Si_O_Si_bridges": 44, "oxygens_on_one_Si": 8, "O_O_bonds": 0}, "structure_from_the_learned_potentials": {"cell_angstrom": [10.5, 10.5, 28.0], "elements": "O O O O O O Si O O O O Si O Si O O O O O O Si Si O O O Si O O Si Si O O Si O O O Si Si O O O Si O Si O Si O O O O O Si Si Si O O Si Si O Si O Si O Si O O O Si O O O Si O O O Hf O O O Hf Hf Hf O O O Hf Hf O O O O O O O O O O O Hf O O Hf O Hf O Hf O O Hf Hf O O Hf O O Hf Hf Hf O O O O O Hf Hf Hf O O O O O O Hf O O O Hf Hf O O Hf Hf O O O O Sm O O O O Gd Gd Sm", "tags": "1000110101101101010001000110101111010011010010111001100011011011001000101211222212112122121222211111122121122121211221122221211112122112111222121111111111", "positions_angstrom": [[10.351, 3.792, 12.693], [0.661, 9.747, 8.245], [6.392, 0.08, 5.981], [7.056, 6.276, 7.87], [9.037, 1.16, 11.783], [6.64, 4.481, 9.861], [3.548, 4.322, 8.492], [0.838, 7.707, 13.506], [1.014, 5.761, 5.622], [2.329, 8.544, 10.178], [6.813, 7.509, 13.705], [2.032, 4.522, 5.921], [3.798, 6.902, 11.695], [6.365, 9.304, 9.972], [0.21, 8.219, 6.127], [8.636, 2.066, 9.501], [8.786, 9.761, 6.97], [3.469, 5.448, 9.623], [6.623, 9.384, 8.395], [3.448, 2.837, 9.14], [7.683, 5.137, 8.801], [3.617, 8.444, 11.172], [4.848, 4.446, 7.523], [6.923, 8.059, 6.045], [3.56, 4.6, 5.27], [10.279, 6.087, 9.629], [4.702, 4.278, 11.58], [0.083, 6.417, 8.034], [1.691, 9.879, 9.498], [8.781, 2.547, 7.995], [7.082, 8.207, 10.935], [2.202, 4.735, 11.901], [10.157, 7.348, 12.432], [9.359, 6.063, 13.033], [0.452, 0.403, 5.867], [1.01, 2.358, 11.07], [10.4, 6.648, 6.424], [6.131, 1.59, 6.548], [0.408, 4.645, 10.055], [6.863, 9.92, 12.981], [1.228, 3.154, 5.472], [0.882, 3.924, 11.428], [7.602, 1.926, 7.107], [0.953, 1.858, 6.434], [0.158, 7.088, 10.884], [5.069, 4.354, 5.916], [8.692, 5.937, 9.774], [4.821, 9.018, 10.268], [6.934, 2.588, 11.543], [2.431, 1.623, 7.043], [10.278, 2.245, 7.488], [0.227, 1.081, 11.708], [7.814, 1.504, 10.739], [3.51, 1.493, 8.235], [5.62, 2.829, 5.596], [5.017, 1.381, 7.701], [7.44, 8.463, 12.515], [6.322, 4.137, 11.444], [8.871, 6.285, 5.937], [3.552, 5.354, 11.239], [0.733, 10.43, 10.693], [7.275, 6.494, 6.279], [6.875, 4.885, 12.713], [9.726, 4.721, 13.87], [2.263, 4.556, 7.533], [8.531, 4.134, 7.863], [6.84, 0.294, 10.418], [10.399, 9.663, 6.8], [6.222, 5.468, 5.524], [3.064, 0.186, 9.044], [9.067, 8.546, 12.473], [7.186, 9.444, 6.86], [7.715, 6.983, 19.042], [4.215, 10.235, 22.718], [4.251, 3.779, 18.308], [9.611, 7.742, 18.654], [9.451, 2.588, 20.717], [7.711, 7.795, 22.673], [7.717, 10.238, 22.721], [5.962, 3.836, 22.301], [6.033, 2.759, 18.545], [7.714, 1.178, 21.196], [5.318, 9.509, 15.327], [3.391, 0.387, 14.895], [4.212, 2.542, 22.668], [7.196, 8.617, 15.513], [4.217, 6.422, 21.195], [9.464, 0.058, 20.907], [0.952, 9.132, 18.683], [4.212, 4.985, 22.726], [9.226, 9.605, 17.828], [2.457, 2.582, 20.715], [0.717, 4.982, 22.73], [9.459, 7.836, 20.715], [5.966, 0.059, 20.903], [5.841, 1.752, 13.93], [2.15, 6.839, 16.817], [6.352, 6.97, 16.497], [0.534, 0.178, 17.445], [9.02, 7.904, 15.318], [0.831, 1.402, 19.072], [5.967, 9.087, 22.293], [5.96, 2.586, 20.712], [2.544, 2.416, 18.608], [7.712, 4.987, 22.73], [7.906, 0.573, 17.367], [2.46, 0.959, 17.153], [0.707, 2.54, 22.671], [9.461, 3.837, 22.305], [4.337, 0.143, 16.871], [5.966, 5.306, 20.911], [0.936, 9.22, 15.931], [7.714, 6.425, 21.2], [0.788, 6.648, 19.182], [3.538, 9.433, 12.487], [2.468, 9.084, 22.293], [0.718, 6.419, 21.198], [3.341, 5.152, 17.121], [9.636, 1.654, 16.883], [2.473, 7.831, 20.708], [7.707, 2.544, 22.673], [4.221, 7.793, 22.666], [9.465, 5.31, 20.918], [2.429, 7.846, 18.595], [4.214, 1.173, 21.193], [5.93, 7.684, 18.354], [1.744, 3.906, 17.455], [4.164, 6.503, 18.785], [4.066, 8.988, 17.994], [0.722, 7.79, 22.665], [5.926, 1.43, 16.97], [2.466, 5.304, 20.908], [9.465, 9.089, 22.298], [6.686, 9.343, 17.525], [0.234, 5.144, 15.066], [0.715, 10.231, 22.724], [4.966, 0.054, 13.695], [0.302, 7.183, 15.632], [4.266, 1.298, 19.006], [2.462, 0.056, 20.904], [0.713, 1.172, 21.198], [2.463, 3.836, 22.301], [9.774, 6.331, 17.207], [5.967, 7.835, 20.708], [8.55, 3.903, 14.704], [0.522, 0.797, 13.24], [6.379, 5.406, 14.76], [7.917, 0.075, 15.376], [4.438, 4.998, 15.549], [7.474, 3.785, 17.61], [7.502, 1.38, 19.118], [7.907, 1.613, 13.9], [1.748, 9.773, 14.006], [9.574, 4.023, 17.017]]}, "structure_after_r2SCAN": {"cell_angstrom": [10.5, 10.5, 28.0], "elements": "O O O O O O Si O O O O Si O Si O O O O O O Si Si O O O Si O O Si Si O O Si O O O Si Si O O O Si O Si O Si O O O O O Si Si Si O O Si Si O Si O Si O Si O O O Si O O O Si O O O Hf O O O Hf Hf Hf O O O Hf Hf O O O O O O O O O O O Hf O O Hf O Hf O Hf O O Hf Hf O O Hf O O Hf Hf Hf O O O O O Hf Hf Hf O O O O O O Hf O O O Hf Hf O O Hf Hf O O O O Sm O O O O Gd Gd Sm", "tags": "1000110101101101010001000110101111010011010010111001100011011011001000101211222212112122121222211111122121122121211221122221211112122112111222121111111111", "positions_angstrom": [[10.472, 3.77, 12.655], [0.661, 9.747, 8.245], [6.392, 0.08, 5.981], [7.056, 6.276, 7.87], [9.084, 1.143, 11.703], [6.633, 4.483, 9.83], [3.548, 4.322, 8.492], [1.136, 7.826, 13.367], [1.014, 5.761, 5.622], [2.413, 8.539, 10.186], [7.158, 7.567, 13.665], [2.032, 4.522, 5.921], [3.818, 6.896, 11.732], [6.428, 9.28, 9.97], [0.21, 8.219, 6.127], [8.627, 2.016, 9.474], [8.786, 9.761, 6.97], [3.54, 5.439, 9.632], [6.623, 9.384, 8.395], [3.448, 2.837, 9.14], [7.683, 5.137, 8.801], [3.718, 8.432, 11.17], [4.848, 4.446, 7.523], [6.923, 8.059, 6.045], [3.56, 4.6, 5.27], [10.303, 6.075, 9.617], [4.805, 4.324, 11.636], [0.083, 6.417, 8.034], [1.723, 9.838, 9.494], [8.781, 2.547, 7.995], [7.277, 8.256, 10.894], [2.281, 4.668, 11.839], [10.411, 7.431, 12.362], [9.647, 6.132, 12.972], [0.452, 0.403, 5.867], [1.029, 2.329, 10.951], [10.4, 6.648, 6.424], [6.131, 1.59, 6.548], [0.438, 4.629, 10.012], [7.143, 9.968, 12.93], [1.228, 3.154, 5.472], [0.953, 3.889, 11.353], [7.602, 1.926, 7.107], [0.953, 1.858, 6.434], [0.282, 7.106, 10.789], [5.069, 4.354, 5.916], [8.714, 5.922, 9.776], [4.921, 8.832, 10.188], [6.958, 2.603, 11.489], [2.431, 1.623, 7.043], [10.278, 2.245, 7.488], [0.256, 1.078, 11.646], [7.802, 1.486, 10.728], [3.51, 1.493, 8.235], [5.62, 2.829, 5.596], [5.017, 1.381, 7.701], [7.706, 8.52, 12.453], [6.416, 4.162, 11.437], [8.871, 6.285, 5.937], [3.631, 5.354, 11.253], [0.801, 10.371, 10.725], [7.275, 6.494, 6.279], [7.115, 4.923, 12.618], [10.033, 4.815, 13.826], [2.263, 4.556, 7.533], [8.531, 4.134, 7.863], [6.78, 0.304, 10.424], [10.399, 9.663, 6.8], [6.222, 5.468, 5.524], [3.064, 0.186, 9.044], [9.326, 8.63, 12.373], [7.186, 9.444, 6.86], [8.241, 7.148, 18.934], [4.747, 10.419, 22.595], [4.721, 3.914, 18.231], [10.134, 7.917, 18.568], [9.983, 2.773, 20.593], [8.243, 7.979, 22.549], [8.249, 10.422, 22.598], [6.494, 4.02, 22.177], [6.503, 2.893, 18.441], [8.246, 1.362, 21.072], [5.731, 9.682, 15.263], [3.74, 0.52, 14.774], [4.744, 2.726, 22.544], [7.592, 8.698, 15.421], [4.749, 6.606, 21.071], [9.996, 0.242, 20.784], [1.474, 9.29, 18.559], [4.744, 5.17, 22.603], [9.727, 9.77, 17.805], [2.989, 2.766, 20.592], [1.249, 5.166, 22.607], [9.991, 8.02, 20.592], [6.498, 0.243, 20.78], [6.262, 1.83, 13.96], [2.617, 6.994, 16.706], [6.744, 7.098, 16.446], [1.005, 0.331, 17.365], [9.415, 7.979, 15.236], [1.318, 1.57, 18.955], [6.499, 9.272, 22.17], [6.492, 2.77, 20.589], [3.046, 2.552, 18.509], [8.244, 5.171, 22.607], [8.37, 0.652, 17.287], [2.933, 1.098, 17.064], [1.239, 2.724, 22.548], [9.993, 4.021, 22.182], [4.799, 0.291, 16.782], [6.498, 5.491, 20.787], [1.316, 9.342, 15.824], [8.246, 6.61, 21.077], [1.316, 6.817, 19.074], [3.795, 9.501, 12.413], [3.0, 9.268, 22.17], [1.25, 6.604, 21.075], [3.764, 5.294, 17.091], [10.077, 1.744, 16.734], [3.005, 8.015, 20.585], [8.239, 2.728, 22.55], [4.753, 7.977, 22.543], [9.997, 5.494, 20.795], [2.937, 8.001, 18.482], [4.746, 1.357, 21.07], [6.427, 7.825, 18.293], [2.207, 4.045, 17.405], [4.647, 6.665, 18.71], [4.569, 9.144, 17.892], [1.254, 7.974, 22.542], [6.413, 1.54, 16.893], [2.998, 5.488, 20.785], [9.997, 9.273, 22.175], [7.198, 9.439, 17.44], [0.616, 5.265, 14.941], [1.247, 10.415, 22.6], [5.322, 0.197, 13.626], [0.734, 7.311, 15.529], [4.771, 1.448, 18.896], [2.994, 0.24, 20.781], [1.245, 1.356, 21.074], [2.995, 4.02, 22.177], [10.298, 6.521, 17.124], [6.499, 8.019, 20.585], [8.887, 4.028, 14.706], [0.551, 0.909, 13.202], [6.771, 5.393, 14.792], [8.365, 0.113, 15.312], [4.754, 5.033, 15.495], [7.842, 3.994, 17.482], [8.031, 1.575, 18.991], [8.38, 1.725, 13.93], [2.021, 9.971, 13.888], [10.05, 4.16, 17.011]]}, "notes_on_the_results": {"known_limit": "Where our DFT code holds a lanthanide's 4f shell in the core, it uses pslibrary's PAW files with an added f projector. That projector was set by agreement with VASP, so a repeat in VASP isn't wholly independent. "}, "run_times": ["melt and quench of 2 cells with the learned potential PET-MAD, 64 runs (154 atoms): 2,703 to 4,880 s each on 4 vCPUs (AMD EPYC).", "r²SCAN relaxation in VASP, 128 runs (154 atoms): 825 to 3,685 s each on 16 vCPUs (AMD EPYC, Intel Xeon).", "HSE06 single point in VASP, 4 runs (154 atoms): 1,452 to 1,565 s each on 16 vCPUs (AMD EPYC)."]}